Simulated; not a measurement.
{"formula": "YCoGa3", "space_group": "Pm-3m", "property": "magnetic ground state among collinear orders", "method": {"name": "r²SCAN", "program": "dft", "known_error": "On metals of V to Ni other than oxides and halides in our tests, it told rightly whether a magnet has a net moment or is an antiferromagnet in 82 of 96, made strong magnets' net moments 14% too large on average, and gave moments to 13 of 22 that have no magnetic order. Its competing phases and elements may have used any of our builds. Put on one zero, their energies agreed within 0.13 meV per atom in nine of ten, but about one magnetic run in fifty ended in another state."}, "notes": ["The moments are spins alone, and a site's is that within a sphere whose radius is about 0.4 of its atom's shortest bond.", "Moments that are too large can reverse the polarisation's sign, as they do in iron.", "r²SCAN puts the magnetic metals Cr, Fe and Co too low in energy beside many of their compounds, so one that has been made can seem unstable, most of all where that element is among its competing phases.", "In our tests r²SCAN made most magnetic metals' net moments too large, a few by over half. A weak moment can be several times too large, and even a large one may not be real."], "caution": "Some of these results are doubtful; see the notes after them.", "structure": {"cell": {"a": 6.296}, "sites": [["Y", "3c", 0, 0.5, 0.5], ["Co", "3d", 0.5, 0, 0], ["Ga", "1b", 0.5, 0.5, 0.5], ["Ga", "8g", 0.2076, 0.2076, 0.2076]], "relaxed_in": "r²SCAN", "starting_structure": "a calculated one, made by putting other elements into a structure from the Materials Project or the Crystallography Open Database and relaxing it with the learned potential PET-OMat"}, "values": {"magnetic_order": "ferrimagnetic", "kind_of_order_is_decided_in_this_method": true, "net_moment_μB_per_formula_unit": 0.33, "magnetisation_T": 0.047, "site_moments_μB": {"Y": [0.03, -0.02], "Co": [1.17, -1.16]}, "spin_polarisation_at_fermi_level_percent": -16, "list_of_orders": [{"order": "the ground state's order (spins opposed in 2/3 of the Co–Co pairs at 4.46 Å and none at 6.30 Å)", "energy_meV_per_magnetic_atom": -14.5}, {"order": "parallel spins", "energy_meV_per_magnetic_atom": 0}, {"order": "spins opposed in 2/3 of the Co–Co pairs at 4.46 Å and 1/3 at 6.30 Å", "energy_meV_per_magnetic_atom": 2.6}, {"order": "spins opposed in half of the Co–Co pairs at 4.46 Å and all at 6.30 Å (0.7 μB on Co)", "energy_meV_per_magnetic_atom": 45}]}, "ground_state": {"method": "r²SCAN", "program": "dft", "energy_above_hull_meV_per_atom": 70}, "notes_on_the_results": {"notes": ["By their coarse meshes of k-points, the list's energies can be several meV off.", "The polarisation is averaged over about 0.1 eV, and is negative since it favours the minority spin.", "Another structure of this formula, one from Alexandria in space group Pnma, lies 35 meV per atom below the crystal.", "Spins are opposed in 2/3 of the Co–Co pairs at 4.45 Å and in none at 6.30 Å.", "This is the lowest state found from five collinear starts. The list's distances and energies, per Co, are from rougher runs with fewer k-points, on the structure relaxed from parallel spins. With the two compared states relaxed and with the full k-points, this state lies 15.5 meV per Co below parallel spins. The list leaves out the state without moments, which lies at +49.", "By our own fit to the orders' energies, the couplings compete. So a non-collinear order, which this search leaves out, may be lower.", "In its magnetic order, a distortion strains the crystal by up to 0.4%, which is averaged out in the structure that is given."]}}